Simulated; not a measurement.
{"title": "Diffusion of Cd through ScAl, by Sc vacancies", "series": ["Cd in intermetallic compounds, on a host atom's site", "Guests in ScAl, on the Sc site"], "method": "Plane-wave PAW DFT in our DFT code, in a neutral periodic cell of the ideal crystal, of fixed size, at 0 K, with no zero-point energy or spin–orbit coupling. The learned potential PET-OMat-S 1.0 proposed starting structures, and gives none of the values. r²SCAN relaxed them with quicker settings: a 2×2×2 k-mesh, a smearing of 0.2 eV, coarser grids, larger cores for a host's late metals, and plane waves that fade out around 390 eV. r²SCAN's energies are single points at those structures, on a 5×5×5 mesh (interpolated from a coarser one) with that cutoff at 390 eV and a search for lower electronic and magnetic states, and are extrapolated from a smearing of 0.1 eV to none. PBEsol, RPBE and optB86b-vdW gave single points on the coarse mesh, with spin only where r²SCAN has moments and with those structures stretched to each one's own lattice, and take r²SCAN's correction for the mesh.", "search": "The potential found 9 forms and tried 57 paths between them. r²SCAN then made 12 relaxations, screened the saddles that could matter by single points, and made 8 climbing-image elastic bands, from bent starts. No saddle's vibrations were calculated. The search allows one vacancy, within 6.1 Å of the guest, and at most one host atom on a wrong site, so it leaves out clusters of vacancies. This is diffusion through the perfect lattice, while in a real film grain boundaries are often much faster.", "definitions": "The migration barrier is the highest saddle of the lowest path found on which the guest can travel without end, over the defect's lowest form. The pair has to travel as a whole, so the vacancy must also get round the guest, or leave it and come back. A binding energy is positive where the two attract. The activation energies are the highest saddle over the lone guest on its site, with and without the cost of making the vacancy, and hold at low temperature while few guests are paired. But where a vacancy costs less than the binding energy, most guests on these sites are paired in equilibrium, so the one with equilibrium vacancies counts from the pair, and equals the migration barrier. Clusters aren't allowed for. A guest that prefers another sort of site has to pay that difference too. A removed host atom goes to a reservoir at either of two limits. Each is where the host meets that pure element (hexagonal close-packed Sc; face-centred cubic Al) or, if that comes first, where the other element's vacancies cost nothing. Each method has its own limits, which are named as in r²SCAN. These are outer bounds, which ignore antisites, the host's other compounds and any that the guest would form. A relaxation volume is by how much the defect would swell a free crystal, and directions are on the conventional cell's three axes.", "known_errors": "Against measurements, the main method's activation energies with equilibrium vacancies, taken at a pure element's chemical potential or midway between the two and not at these records' narrower limits, were 51% off on average (2.25 eV, and at worst 101% too high, for Mo in MoSi₂) for 10 cases in TiC, ZrC, NbC, NiAl, MoSi₂, TiSi₂, CoSi₂ and TiN, and 9 were too high. That misses our mark for the values. The other functionals erred alike. The cell's size and the search's limits explain a part. The rest, which wasn't tested, is probably that real samples are off stoichiometry, and diffuse by clusters of defects or along boundaries. So diffusion in a real film may be many decades faster. The barrier wasn't checked apart from the other terms. In tests, a final mesh 1.6 times as dense moved 9 barriers by 0.01 eV on average (0.4% of their size, and 0.03 eV at most), and 21 vacancies' formation energies by 0.03 eV on average (1.4% of their size, and 0.13 eV at most). Cells of twice the size moved 14 barriers by 0.09 eV on average (3.0% of their size, and 0.39 eV at most), and 12 vacancies' formation energies by 0.07 eV on average (2.3% of their size, and 0.29 eV at most). VASP in our DFT code's place moved 7 barriers by 0.01 eV on average (0.3% of their size, and 0.02 eV at most), and 4 vacancies' formation energies by 0.01 eV on average (0.3% of their size, and 0.02 eV at most). The search can miss a lower path or form. Of 53 routes that a test searched again, twice as hard and with other potentials, 4 ended with a saddle or a resting form over 0.1 eV lower, and 2 with one that much higher, by up to 23% of the barrier. Binding energies are less sure in proportion. The denser mesh moved 7 of them by 0.03 eV on average (9% of their size, and 0.06 eV at most), and the larger cells moved 10 by 0.04 eV (10%, and 0.14 eV at most).", "doubts": ["Some of these results are doubtful; see the notes after them."], "host": {"name": "ScAl", "structure": "CsCl type", "space_group": "Pm-3m (221)", "r²SCAN lattice constants, Å": [3.371, 3.371, 3.371], "r²SCAN bulk modulus, GPa": 81, "supercell": "108 sites, at least 14.3 Å from their images", "formation energy, eV per atom": {"r²SCAN": -0.49, "PBEsol": -0.47, "RPBE": -0.43, "optB86b-vdW": -0.48}, "r²SCAN mean Bader charges, e": {"Sc": 1.28, "Al": -1.28}, "r²SCAN chemical potentials, in eV from the pure elements'": {"Sc-rich": {"Sc": 0.0, "Al": -0.98}, "Al-rich": {"Sc": -0.98, "Al": 0.0}}}, "values": {"migration barrier, eV": {"r²SCAN": 1.52, "PBEsol": 1.56, "RPBE": 1.29, "optB86b-vdW": 1.46}, "vacancy's formation energy, eV": {"against pure Sc": {"r²SCAN": 1.25, "PBEsol": 1.28, "RPBE": 1.04, "optB86b-vdW": 1.15}, "Sc-rich": {"r²SCAN": 1.25, "PBEsol": 1.28, "RPBE": 1.04, "optB86b-vdW": 1.15}, "Al-rich": {"r²SCAN": 0.26, "PBEsol": 0.35, "RPBE": 0.17, "optB86b-vdW": 0.2}}, "activation energy with equilibrium vacancies, eV": {"Sc-rich": {"r²SCAN": 2.67, "PBEsol": 2.76, "RPBE": 2.23, "optB86b-vdW": 2.51}, "Al-rich": {"r²SCAN": 1.68, "PBEsol": 1.83, "RPBE": 1.36, "optB86b-vdW": 1.56}}, "binding energy of the lowest pair, eV": {"r²SCAN": 0.1, "PBEsol": 0.08, "RPBE": 0.1, "optB86b-vdW": 0.09}, "activation energy at a fixed concentration of vacancies, eV": {"r²SCAN": 1.42, "PBEsol": 1.48, "RPBE": 1.19, "optB86b-vdW": 1.36}, "r²SCAN binding energy of a pair 5.84 Å apart, eV": 0.1, "the path's highest hop that moves the guest": {"in which": "an atom of Al moves 2.43 Å and the guest moves 2.38 Å", "its top over the lowest pair, eV": {"r²SCAN": 1.13, "PBEsol": 1.06, "RPBE": 0.98, "optB86b-vdW": 1.05}}, "directions": "That barrier is for travel in all three dimensions.", "agreement": "r²SCAN, PBEsol, RPBE and optB86b-vdW put the migration barrier from 1.29 to 1.56 eV, a spread of 18% of r²SCAN's value."}, "rates": {"about": "Each is log₁₀ of a rate in s⁻¹, as ν exp(−E/kT) with that functional's energy. ν is 3.4 THz, the frequency in a sine-shaped well of the limiting hop's r²SCAN height, length and mass. That leaves out the entropy and the number of equivalent hops, which can add two or more decades, and an error of 0.1 eV is 0.75 decades at 400 °C.", "one pair's passages over the highest saddle": {"100 °C": {"r²SCAN": -8.0, "PBEsol": -8.5, "RPBE": -4.9, "optB86b-vdW": -7.1}, "400 °C": {"r²SCAN": 1.1, "PBEsol": 0.9, "RPBE": 2.9, "optB86b-vdW": 1.6}, "800 °C": {"r²SCAN": 5.4, "PBEsol": 5.2, "RPBE": 6.5, "optB86b-vdW": 5.7}}}, "the lowest form, in r²SCAN": {"form": "The guest is on a site of Sc, 0.06 Å from its centre. Empty site: Sc (5.8 Å from the guest).", "guest's nearest atoms' distances, Å": {"Al": [2.94, 2.94, 2.94, 3.02, 3.02, 3.02, 3.08, 3.34], "Sc": [3.2, 3.2, 3.21, 3.27, 3.27, 3.28]}, "guest's Bader charge, e": -0.5, "guest's Bader volume, Å³": 23.1, "guest's moment, μB": 0.0, "relaxation volume, Å³": -10.6, "atoms around the guest (x y z from it, Å)": "Al -1.65 -1.78 1.66; Al 1.78 1.65 1.66; Al -1.65 1.65 -1.78; Al 1.75 -1.75 1.73; Al 1.75 1.72 -1.76; Al -1.72 -1.75 -1.76; Al 1.78 -1.78 -1.78; Sc -3.20 0.05 0.05; Sc -0.05 3.20 0.05; Sc -0.05 0.05 3.21; Sc 0.07 -3.26 -0.07; Sc 3.27 -0.07 -0.07; Sc 0.07 -0.07 -3.27; Al -1.93 1.93 1.93"}, "the highest saddle, in r²SCAN": {"on a hop in which": "an atom of Sc moves 3.64 Å", "that atom's nearest atoms' distances, Å": {"Al": [2.7, 2.71, 2.72, 2.73]}, "guest's nearest atoms' distances, Å": {"Al": [2.8, 2.93, 2.95, 2.96, 3.04, 3.05, 3.05, 3.06], "Sc": [3.0, 3.18, 3.18, 3.32, 3.32]}, "guest's Bader charge, e": -0.59, "guest's Bader volume, Å³": 23.0, "guest's moment, μB": 0.0, "relaxation volume, Å³": -1.0, "atoms around the guest (x y z from it, Å)": "Al 1.44 1.92 1.44; Al -1.65 -1.77 -1.65; Al -1.64 1.92 1.53; Al 1.54 1.92 -1.65; Sc 0.18 -2.98 0.19; Al -1.68 1.91 -1.68; Al -1.73 -1.65 1.89; Al 1.88 -1.65 -1.74; Al 2.00 -1.17 2.00; Sc -3.18 0.07 -0.02; Sc -0.02 0.07 -3.18; Sc 3.30 0.27 -0.07; Sc -0.06 0.28 3.31"}, "path": {"about": "Energies here are r²SCAN's with the quicker settings, over form A, which is the lowest with the final ones. These hops can be repeated without end, and each round advances the guest by 2.38 Å along [1 0 1] on average.", "forms": {"A": {"energy, eV": 0.0, "form": "The guest is on a site of Sc, 0.06 Å from its centre. Empty site: Sc (5.8 Å from the guest)."}, "B": {"energy, eV": 0.18, "form": "The guest is on a site of Sc, 0.08 Å from its centre. Empty site: Sc (4.7 Å from the guest)."}, "C": {"energy, eV": 0.42, "form": "The guest is on a site of Al, 0.47 Å from its centre. Empty or shared site: Sc (2.4 Å from the guest). An atom of Al (3.0 Å from the guest) stands on a site of Sc."}}, "hops": [{"from": "A", "to": "B", "in which": "an atom of Sc moves 3.64 Å", "top, eV": 1.46}, {"from": "B", "to": "C", "in which": "an atom of Al moves 2.43 Å and the guest moves 2.38 Å", "top, eV": 1.12}, {"from": "C", "to": "C", "in which": "an atom of Al moves 2.53 Å and an atom of Al moves 2.53 Å", "top, eV": 1.33}, {"from": "C", "to": "B", "in which": "an atom of Al moves 2.43 Å and the guest moves 2.38 Å", "top, eV": 1.12}, {"from": "B", "to": "A", "in which": "an atom of Sc moves 3.64 Å", "top, eV": 1.46}]}, "notes_on_the_results": {"doubts": ["With the highest saddle the whole cell distorts (its far half by 0.17 Å), so that energy may depend much on the cell's size.", "A host atom's hop limits the path, and atoms can take wrong sites well under its top. Cycles with two host atoms on wrong sites weren't tried, so the barrier is an upper bound."]}, "run_times": ["r²SCAN relaxation of the perfect supercell, in our DFT code (108 atoms): 83 s on 16 vCPUs (AMD EPYC).", "r²SCAN single points at the full cutoff, on the fine mesh with a search for lower electronic states, and on the coarse mesh, in our DFT code, 9 runs (107 to 108 atoms): 26 to 41 s each on one H100.", "single points in PBEsol, RPBE, optB86b-vdW, in our DFT code, 4 runs (107 to 108 atoms): 9 to 32 s each on one H100.", "relaxations of a reference crystal or molecule in each functional, in our DFT code, 8 runs (1 to 2 atoms): 5 to 22 s each on 8 vCPUs (AMD EPYC, AMD EPYC 9755, Intel Xeon, Intel Xeon 6975P-C).", "a search for forms and paths with the learned potential PET-OMat-S 1.0, which only proposes structures (107 atoms): 491 s on 8 vCPUs (Intel Xeon).", "a stretch of the search for the lowest path, which is many r²SCAN relaxations and elastic bands, in our DFT code (107 atoms): 178 s on one H100.", "a search for single sites' forms with the learned potential PET-OMat-S 1.0, which only proposes structures, 2 runs (107 to 108 atoms): 38 to 115 s each on 4 vCPUs (Intel Xeon).", "r²SCAN relaxations of one site, in our DFT code, 2 runs (107 to 108 atoms): 114 to 159 s each on 8 vCPUs (AMD EPYC, AMD EPYC 9755)."]}